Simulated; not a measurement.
{"material": "β-Al₀.₇₅Ga₁.₂₅O₃/β-Ga₂O₃ on β-Ga₂O₃(010)", "family": "junctions of β-Ga₂O₃'s alloys", "design": {"substrate": "beta-Ga2O3", "face": "010", "first": "beta-Al0.75Ga1.25O3", "second": "beta-Ga2O3"}, "junction": "β-Al₀.₇₅Ga₁.₂₅O₃/β-Ga₂O₃ on β-Ga₂O₃(010)", "structure": "β-gallia", "substrate": "β-Ga₂O₃", "face": "(010)", "method": {"program": "dft", "version": "0.2.0 for most permittivities and relaxations of superlattices", "settings": "PAW at 520 eV. Each layer is relaxed in r²SCAN as a strained bulk crystal. Its band edges are those of a dielectric-dependent hybrid, which is PBE0 with its share of exact exchange set once to the inverse of the layer's electronic permittivity in r²SCAN. r²SCAN adds the shifts from a finer k-mesh and from spin–orbit coupling. The potentials at the atoms of an r²SCAN superlattice line up the two layers, whose middles are held while the interfaces relax, and the barriers are the mean of its two interfaces'."}, "check_against_measurements": {"summary": "The barrier for electrons was compared with 10 measured junctions of β-(Al,Ga)₂O₃ on β-Ga₂O₃ (Bhuiyan et al., 2020, 2021 and 2023; Wakabayashi et al., 2018), each a valence offset from photoemission plus measured gaps, with up to 52% Al, which was rounded to eighths. Its mean error was 0.07 eV in a value and 0.12 eV in a change between two junctions, but nine of the ten come from one laboratory and are uncertain by 0.15 to 0.2 eV, and four are on (100), which isn't offered here since its calculated value depends by up to 0.2 eV on where the alloy's cell is cut. The barrier for holes, on which the type of alignment rests, failed its check, and the face's effect, alloys with In or more Al, other substrates and the gaps are unchecked.", "properties": {"barrier for electrons": {"bar": "met", "least_change_taken_as_resolved": "0.2 eV"}}, "failed": {"barrier for holes": "an error in a change of 0.133 eV, against a bar of 0.06 and 0.125 for predicting no change"}}, "warnings": "An alloy is one small ordered cell, the interfaces are undoped, and the atoms don't vibrate. Whether a layer could be grown, or would relax its strain, separate or take another structure, is untested.", "definitions": "The barrier for electrons is the second layer's conduction edge less the first's, and that for holes is the first's valence edge less the second's. Of the four methods, the last is the result, and the only one that the check against measurements speaks of. The substrate only sets the lattice in the plane. Strain is positive under tension, against a lattice that in an alloy is interpolated linearly between calculated ones.", "barriers_from_the_first_layer_into_the_second_eV": {"r²SCAN": {"electrons": -0.689, "holes": 0.207}, "HSE06": {"electrons": -0.655, "holes": 0.174}, "dielectric-dependent hybrid": {"electrons": -0.748, "holes": 0.008}, "that hybrid with spin–orbit coupling": {"electrons": -0.748, "holes": 0.008}}, "calculated_alignment": "between straddling and staggered, as one barrier is under 0.1 eV", "layers": [{"material": "β-Al₀.₇₅Ga₁.₂₅O₃", "is_an_ordered_model_of_an_alloy": true, "strains_along_the_cell_vectors_in_the_plane_percent": [1.24, 1.39], "principal_strains_in_the_plane_percent": [1.22, 1.45], "strain_along_the_growth_percent": -1.25, "mean_bonds_A": {"Al–O": 1.943, "Ga–O": 1.996, "Ga–O in tetrahedra": 1.851}, "electronic_permittivity_r2scan": 3.47, "share_of_exact_exchange": 0.288, "orbitals_of_the_edges_r2scan": {"valence": {"O 2p": 0.985, "Ga 4p": 0.005}, "conduction": {"O 2s": 0.302, "O 2p": 0.054, "Al 3s": 0.13, "Ga 4s": 0.495, "Ga 4p": 0.018}}, "gap_eV": {"r²SCAN": 3.505, "HSE06": 4.651, "dielectric-dependent hybrid": 5.781, "that hybrid with spin–orbit coupling": 5.781}, "structure_before_relaxing_A": {"symbols": ["O", "O", "O", "O", "O", "O", "O", "O", "O", "O", "O", "O", "Al", "Al", "Al", "Ga", "Ga", "Ga", "Ga", "Ga"], "cell": [[5.809, 0.0, 0.0], [-2.925066, 11.899769, 0.0], [0.0, 0.0, 2.967325]], "positions": [[0.156354, 1.963462, 0.0], [2.764431, 2.05866, 0.0], [0.04208, 5.902285, 0.0], [2.841854, 5.997484, 0.0], [0.119503, 9.841109, 0.0], [2.72758, 9.936307, 0.0], [4.304387, 0.047599, 1.483662], [1.582036, 3.891225, 1.483662], [4.190113, 3.986423, 1.483662], [-1.306179, 7.913346, 1.483662], [1.301898, 8.008545, 1.483662], [-1.420453, 11.85217, 1.483662], [2.990452, 4.045922, 0.0], [-0.106518, 7.853848, 0.0], [1.356015, 1.903963, 1.483662], [1.527919, 9.995806, 1.483662], [4.354899, 1.070979, 0.0], [-1.470965, 10.82879, 0.0], [-0.008432, 4.878905, 1.483662], [2.892366, 7.020864, 1.483662]]}, "structure_after_relaxing_A": {"symbols": ["O", "O", "O", "O", "O", "O", "O", "O", "O", "O", "O", "O", "Al", "Al", "Al", "Ga", "Ga", "Ga", "Ga", "Ga"], "cell": [[5.809, 0.0, 0.0], [-2.925066, 11.899769, 0.0], [0.0, 0.0, 2.95376]], "positions": [[0.21836, 1.962715, 0.0], [2.754704, 2.111545, -0.0], [0.033759, 5.935364, -0.0], [2.833933, 5.91884, 0.0], [0.085036, 9.783703, 0.0], [2.744145, 9.946777, -0.0], [4.305986, 0.058262, 1.47688], [1.589529, 3.864084, 1.47688], [4.138182, 4.002829, 1.47688], [-1.268801, 7.844284, 1.47688], [1.271935, 7.977441, 1.47688], [-1.406892, 11.941722, 1.47688], [2.953981, 4.054633, -0.0], [-0.094406, 7.811038, 0.0], [1.396392, 1.922382, 1.47688], [1.501408, 10.006443, 1.47688], [4.375224, 1.144055, -0.0], [-1.46109, 10.853336, -0.0], [-0.026263, 4.848927, 1.47688], [2.89422, 7.009311, 1.47688]]}}, {"material": "β-Ga₂O₃", "is_an_ordered_model_of_an_alloy": false, "strains_along_the_cell_vectors_in_the_plane_percent": [0.0, 0.0], "principal_strains_in_the_plane_percent": [0.0, 0.0], "strain_along_the_growth_percent": -0.0, "mean_bonds_A": {"Ga–O": 1.998, "Ga–O in tetrahedra": 1.844}, "electronic_permittivity_r2scan": 3.77, "share_of_exact_exchange": 0.265, "orbitals_of_the_edges_r2scan": {"valence": {"O 2p": 0.986, "Ga 4p": 0.005, "Ga 3d": 0.007}, "conduction": {"O 2s": 0.318, "O 2p": 0.009, "Ga 4s": 0.66, "Ga 4p": 0.012}}, "gap_eV": {"r²SCAN": 3.023, "HSE06": 4.17, "dielectric-dependent hybrid": 5.04, "that hybrid with spin–orbit coupling": 5.041}, "structure_before_relaxing_A": {"symbols": ["O", "O", "O", "O", "O", "O", "O", "O", "O", "O", "O", "O", "Ga", "Ga", "Ga", "Ga", "Ga", "Ga", "Ga", "Ga"], "cell": [[5.809, 0.0, 0.0], [-2.925066, 11.899769, 0.0], [0.0, 0.0, 3.039]], "positions": [[0.156354, 1.963462, 0.0], [2.764431, 2.05866, 0.0], [0.04208, 5.902285, 0.0], [2.841854, 5.997484, 0.0], [0.119503, 9.841109, 0.0], [2.72758, 9.936307, 0.0], [4.304387, 0.047599, 1.5195], [1.582036, 3.891225, 1.5195], [4.190113, 3.986423, 1.5195], [-1.306179, 7.913346, 1.5195], [1.301898, 8.008545, 1.5195], [-1.420453, 11.85217, 1.5195], [2.990452, 4.045922, 0.0], [-0.106518, 7.853848, 0.0], [1.356015, 1.903963, 1.5195], [1.527919, 9.995806, 1.5195], [4.354899, 1.070979, 0.0], [-1.470965, 10.82879, 0.0], [-0.008432, 4.878905, 1.5195], [2.892366, 7.020864, 1.5195]]}, "structure_after_relaxing_A": {"symbols": ["O", "O", "O", "O", "O", "O", "O", "O", "O", "O", "O", "O", "Ga", "Ga", "Ga", "Ga", "Ga", "Ga", "Ga", "Ga"], "cell": [[5.809, 0.0, 0.0], [-2.925066, 11.899769, 0.0], [0.0, 0.0, 3.038931]], "positions": [[0.15384, 1.95406, 0.0], [2.766487, 2.062662, 0.0], [0.036774, 5.905395, 0.0], [2.84716, 5.994374, 0.0], [0.117447, 9.837107, 0.0], [2.730094, 9.945709, 0.0], [4.309693, 0.04449, 1.519465], [1.57998, 3.887223, 1.519465], [4.192627, 3.995825, 1.519465], [-1.308693, 7.903944, 1.519465], [1.303954, 8.012546, 1.519465], [-1.425759, 11.855279, 1.519465], [2.983887, 4.061075, 0.0], [-0.099953, 7.838694, 0.0], [1.36258, 1.88881, 1.519465], [1.521354, 10.01096, 1.519465], [4.352297, 1.077577, 0.0], [-1.468363, 10.822192, 0.0], [-0.00583, 4.872308, 1.519465], [2.889764, 7.027461, 1.519465]]}}], "superlattice": {"thicknesses_A": {"β-Al₀.₇₅Ga₁.₂₅O₃": 10.3, "β-Ga₂O₃": 10.6}, "atoms_held": [2, 5, 9, 12, 16, 19, 22, 25, 29, 32, 36, 39, 44, 47, 50, 53, 58, 61, 64, 67, 71, 74, 78, 81, 85, 88, 93, 96, 100, 103, 107, 110, 113, 116, 121, 124, 127, 130, 135, 138], "structure_before_relaxing_A": {"symbols": ["O", "O", "O", "O", "O", "O", "O", "O", "O", "O", "O", "O", "O", "O", "O", "O", "O", "O", "O", "O", "O", "O", "O", "O", "O", "O", "O", "O", "O", "O", "O", "O", "O", "O", "O", "O", "O", "O", "O", "O", "O", "O", "Al", "Al", "Al", "Al", "Al", "Al", "Al", "Al", "Al", "Al", "Ga", "Ga", "Ga", "Ga", "Ga", "Ga", "Ga", "Ga", "Ga", "Ga", "Ga", "Ga", "Ga", "Ga", "Ga", "Ga", "Ga", "Ga", "O", "O", "O", "O", "O", "O", "O", "O", "O", "O", "O", "O", "O", "O", "O", "O", "O", "O", "O", "O", "O", "O", "O", "O", "O", "O", "O", "O", "O", "O", "O", "O", "O", "O", "O", "O", "O", "O", "O", "O", "O", "O", "Ga", "Ga", "Ga", "Ga", "Ga", "Ga", "Ga", "Ga", "Ga", "Ga", "Ga", "Ga", "Ga", "Ga", "Ga", "Ga", "Ga", "Ga", "Ga", "Ga", "Ga", "Ga", "Ga", "Ga", "Ga", "Ga", "Ga", "Ga"], "cell": [[5.809, 0.0, 0.0], [-2.925066, 11.899769, 0.0], [0.0, 0.0, 20.974418]], "positions": [[0.21836, 1.962715, 0.0], [0.21836, 1.962715, 2.95376], [0.21836, 1.962715, 5.90752], [0.21836, 1.962715, 8.86128], [2.754704, 2.111545, 2.95376], [2.754704, 2.111545, 5.90752], [2.754704, 2.111545, 8.86128], [0.033759, 5.935364, 0.0], [0.033759, 5.935364, 2.95376], [0.033759, 5.935364, 5.90752], [0.033759, 5.935364, 8.86128], [2.833933, 5.91884, 2.95376], [2.833933, 5.91884, 5.90752], [2.833933, 5.91884, 8.86128], [0.085036, 9.783703, 0.0], [0.085036, 9.783703, 2.95376], [0.085036, 9.783703, 5.90752], [0.085036, 9.783703, 8.86128], [2.744145, 9.946777, 2.95376], [2.744145, 9.946777, 5.90752], [2.744145, 9.946777, 8.86128], [4.305986, 0.058262, 1.47688], [4.305986, 0.058262, 4.43064], [4.305986, 0.058262, 7.3844], [1.589529, 3.864084, 1.47688], [1.589529, 3.864084, 4.43064], [1.589529, 3.864084, 7.3844], [1.589529, 3.864084, 10.33816], [4.138182, 4.002829, 1.47688], [4.138182, 4.002829, 4.43064], [4.138182, 4.002829, 7.3844], [-1.268801, 7.844284, 1.47688], [-1.268801, 7.844284, 4.43064], [-1.268801, 7.844284, 7.3844], [-1.268801, 7.844284, 10.33816], [1.271935, 7.977441, 1.47688], [1.271935, 7.977441, 4.43064], [1.271935, 7.977441, 7.3844], [1.518174, 0.041953, 1.47688], [1.518174, 0.041953, 4.43064], [1.518174, 0.041953, 7.3844], [1.518174, 0.041953, 10.33816], [2.953981, 4.054633, 0.0], [2.953981, 4.054633, 2.95376], [2.953981, 4.054633, 5.90752], [2.953981, 4.054633, 8.86128], [-0.094406, 7.811038, 2.95376], [-0.094406, 7.811038, 5.90752], [-0.094406, 7.811038, 8.86128], [1.396392, 1.922382, 1.47688], [1.396392, 1.922382, 4.43064], [1.396392, 1.922382, 7.3844], [1.501408, 10.006443, 1.47688], [1.501408, 10.006443, 4.43064], [1.501408, 10.006443, 7.3844], [1.501408, 10.006443, 10.33816], [4.375224, 1.144055, 0.0], [4.375224, 1.144055, 2.95376], [4.375224, 1.144055, 5.90752], [4.375224, 1.144055, 8.86128], [-1.46109, 10.853336, 2.95376], [-1.46109, 10.853336, 5.90752], [-1.46109, 10.853336, 8.86128], [-0.026263, 4.848927, 1.47688], [-0.026263, 4.848927, 4.43064], [-0.026263, 4.848927, 7.3844], [2.89422, 7.009311, 1.47688], [2.89422, 7.009311, 4.43064], [2.89422, 7.009311, 7.3844], [2.89422, 7.009311, 10.33816], [0.15384, 1.95406, 11.857626], [0.15384, 1.95406, 14.896557], [0.15384, 1.95406, 17.935488], [2.766487, 2.062662, 11.857626], [2.766487, 2.062662, 14.896557], [2.766487, 2.062662, 17.935488], [2.766487, 2.062662, 0.0], [0.036774, 5.905395, 11.857626], [0.036774, 5.905395, 14.896557], [0.036774, 5.905395, 17.935488], [2.84716, 5.994374, 11.857626], [2.84716, 5.994374, 14.896557], [2.84716, 5.994374, 17.935488], [2.84716, 5.994374, 0.0], [0.117447, 9.837107, 11.857626], [0.117447, 9.837107, 14.896557], [0.117447, 9.837107, 17.935488], [2.730094, 9.945709, 11.857626], [2.730094, 9.945709, 14.896557], [2.730094, 9.945709, 17.935488], [2.730094, 9.945709, 0.0], [4.309693, 0.04449, 10.33816], [4.309693, 0.04449, 13.377091], [4.309693, 0.04449, 16.416022], [4.309693, 0.04449, 19.454953], [1.57998, 3.887223, 13.377091], [1.57998, 3.887223, 16.416022], [1.57998, 3.887223, 19.454953], [4.192627, 3.995825, 10.33816], [4.192627, 3.995825, 13.377091], [4.192627, 3.995825, 16.416022], [4.192627, 3.995825, 19.454953], [-1.308693, 7.903944, 13.377091], [-1.308693, 7.903944, 16.416022], [-1.308693, 7.903944, 19.454953], [1.303954, 8.012546, 10.33816], [1.303954, 8.012546, 13.377091], [1.303954, 8.012546, 16.416022], [1.303954, 8.012546, 19.454953], [-1.425759, 11.855279, 13.377091], [-1.425759, 11.855279, 16.416022], [-1.425759, 11.855279, 19.454953], [2.983887, 4.061075, 11.857626], [2.983887, 4.061075, 14.896557], [2.983887, 4.061075, 17.935488], [-0.099953, 7.838694, 11.857626], [-0.099953, 7.838694, 14.896557], [-0.099953, 7.838694, 17.935488], [-0.099953, 7.838694, 0.0], [1.36258, 1.88881, 10.33816], [1.36258, 1.88881, 13.377091], [1.36258, 1.88881, 16.416022], [1.36258, 1.88881, 19.454953], [1.521354, 10.01096, 13.377091], [1.521354, 10.01096, 16.416022], [1.521354, 10.01096, 19.454953], [4.352297, 1.077577, 11.857626], [4.352297, 1.077577, 14.896557], [4.352297, 1.077577, 17.935488], [-1.468363, 10.822192, 11.857626], [-1.468363, 10.822192, 14.896557], [-1.468363, 10.822192, 17.935488], [-1.468363, 10.822192, 0.0], [-0.00583, 4.872308, 10.33816], [-0.00583, 4.872308, 13.377091], [-0.00583, 4.872308, 16.416022], [-0.00583, 4.872308, 19.454953], [2.889764, 7.027461, 13.377091], [2.889764, 7.027461, 16.416022], [2.889764, 7.027461, 19.454953]]}, "structure_after_relaxing_A": {"symbols": ["O", "O", "O", "O", "O", "O", "O", "O", "O", "O", "O", "O", "O", "O", "O", "O", "O", "O", "O", "O", "O", "O", "O", "O", "O", "O", "O", "O", "O", "O", "O", "O", "O", "O", "O", "O", "O", "O", "O", "O", "O", "O", "Al", "Al", "Al", "Al", "Al", "Al", "Al", "Al", "Al", "Al", "Ga", "Ga", "Ga", "Ga", "Ga", "Ga", "Ga", "Ga", "Ga", "Ga", "Ga", "Ga", "Ga", "Ga", "Ga", "Ga", "Ga", "Ga", "O", "O", "O", "O", "O", "O", "O", "O", "O", "O", "O", "O", "O", "O", "O", "O", "O", "O", "O", "O", "O", "O", "O", "O", "O", "O", "O", "O", "O", "O", "O", "O", "O", "O", "O", "O", "O", "O", "O", "O", "O", "O", "Ga", "Ga", "Ga", "Ga", "Ga", "Ga", "Ga", "Ga", "Ga", "Ga", "Ga", "Ga", "Ga", "Ga", "Ga", "Ga", "Ga", "Ga", "Ga", "Ga", "Ga", "Ga", "Ga", "Ga", "Ga", "Ga", "Ga", "Ga"], "cell": [[5.809, 0.0, 0.0], [-2.925066, 11.899769, 0.0], [0.0, 0.0, 20.974418]], "positions": [[0.187828, 1.958933, 0.036644], [0.219131, 1.959081, 2.955495], [0.21836, 1.962715, 5.90752], [0.185559, 1.959696, 8.808003], [2.755401, 2.107714, 2.955197], [2.754704, 2.111545, 5.90752], [2.767636, 2.113065, 8.817543], [0.033555, 5.896305, -0.024292], [0.031719, 5.932076, 2.947041], [0.033759, 5.935364, 5.90752], [0.037698, 5.949713, 8.865528], [2.826166, 5.911863, 2.956546], [2.833933, 5.91884, 5.90752], [2.836958, 5.923653, 8.868515], [0.107677, 9.834667, -0.02203], [0.087066, 9.788255, 2.954735], [0.085036, 9.783703, 5.90752], [0.090566, 9.782593, 8.862611], [2.743909, 9.960289, 2.952186], [2.744145, 9.946777, 5.90752], [2.734328, 9.944786, 8.869511], [4.304406, 0.052764, 1.468383], [4.305986, 0.058262, 4.43064], [4.299017, 0.047436, 7.379357], [1.589154, 3.86297, 1.474729], [1.589529, 3.864084, 4.43064], [1.589847, 3.869518, 7.379021], [1.592294, 3.899407, 10.309291], [4.128417, 4.013602, 1.478377], [4.138182, 4.002829, 4.43064], [4.138905, 4.016738, 7.375501], [-1.301383, 7.861256, 1.527026], [-1.268801, 7.844284, 4.43064], [-1.269372, 7.848269, 7.379127], [-1.288491, 7.872217, 10.299028], [1.288575, 7.989152, 1.516949], [1.271935, 7.977441, 4.43064], [1.272861, 7.975889, 7.378075], [1.516003, 0.03644, 1.461066], [1.518174, 0.041953, 4.43064], [1.516466, 0.032095, 7.393432], [1.505885, -0.030087, 10.372189], [2.952952, 4.0542, 1.9e-05], [2.952665, 4.051959, 2.957438], [2.953981, 4.054633, 5.90752], [2.955548, 4.057791, 8.844505], [-0.090097, 7.814016, 2.96835], [-0.094406, 7.811038, 5.90752], [-0.086852, 7.821691, 8.846843], [1.399644, 1.917056, 1.482863], [1.396392, 1.922382, 4.43064], [1.39981, 1.917132, 7.370719], [1.511023, 10.010027, 1.467973], [1.501408, 10.006443, 4.43064], [1.500861, 10.004458, 7.384736], [1.50851, 10.005079, 10.362104], [4.359414, 1.122474, -0.020559], [4.377094, 1.137333, 2.947798], [4.375224, 1.144055, 5.90752], [4.359416, 1.121425, 8.863263], [-1.457173, 10.855476, 2.948612], [-1.46109, 10.853336, 5.90752], [-1.463726, 10.828268, 8.863376], [-0.029068, 4.836249, 1.473724], [-0.026263, 4.848927, 4.43064], [-0.024015, 4.854512, 7.388741], [2.883993, 6.993191, 1.475773], [2.89422, 7.009311, 4.43064], [2.896403, 7.008341, 7.385219], [2.891083, 7.019213, 10.341902], [0.149253, 1.974502, 11.862305], [0.15384, 1.95406, 14.896557], [0.151301, 1.975391, 17.939595], [2.766583, 2.073418, 11.861187], [2.766487, 2.062662, 14.896557], [2.766225, 2.070199, 17.93712], [2.766887, 2.111922, 0.027429], [0.031314, 5.893579, 11.866415], [0.036774, 5.905395, 14.896557], [0.026773, 5.890338, 17.941043], [2.850203, 5.995734, 11.866718], [2.84716, 5.994374, 14.896557], [2.842172, 5.983069, 17.926365], [2.837587, 5.929738, -0.026405], [0.112399, 9.827824, 11.861749], [0.117447, 9.837107, 14.896557], [0.116865, 9.835099, 17.935419], [2.729708, 9.932562, 11.868861], [2.730094, 9.945709, 14.896557], [2.730009, 9.95013, 17.93049], [2.740653, 9.946896, -0.027448], [4.309217, 0.052762, 10.358574], [4.308762, 0.040824, 13.381435], [4.309693, 0.04449, 16.416022], [4.315035, 0.061657, 19.450752], [1.583332, 3.888792, 13.37878], [1.57998, 3.887223, 16.416022], [1.591934, 3.892274, 19.498615], [4.16897, 3.998139, 10.294916], [4.192909, 3.990724, 13.375481], [4.192627, 3.995825, 16.416022], [4.156962, 3.991753, 19.510527], [-1.309356, 7.905764, 13.373679], [-1.308693, 7.903944, 16.416022], [-1.322659, 7.890226, 19.450923], [1.287324, 7.992668, 10.30957], [1.29986, 8.009259, 13.375968], [1.303954, 8.012546, 16.416022], [1.302142, 8.005774, 19.45044], [-1.427434, 11.860643, 13.383161], [-1.425759, 11.855279, 16.416022], [-1.419306, 11.875126, 19.435077], [2.992109, 4.06703, 11.847353], [2.983887, 4.061075, 14.896557], [2.989315, 4.057656, 17.947352], [-0.11008, 7.824617, 11.845312], [-0.099953, 7.838694, 14.896557], [-0.10301, 7.829031, 17.940774], [-0.113675, 7.823839, -0.005267], [1.364023, 1.902517, 10.345448], [1.364183, 1.89637, 13.378298], [1.36258, 1.88881, 16.416022], [1.362655, 1.903697, 19.463737], [1.517691, 10.004023, 13.382727], [1.521354, 10.01096, 16.416022], [1.519517, 10.014163, 19.443295], [4.352066, 1.085431, 11.872766], [4.352297, 1.077577, 14.896557], [4.354474, 1.085073, 17.929336], [-1.472636, 10.818664, 11.873559], [-1.468363, 10.822192, 14.896557], [-1.466821, 10.821945, 17.93164], [-1.467695, 10.849638, -0.020309], [-0.017119, 4.867048, 10.344603], [-0.004967, 4.865529, 13.384007], [-0.00583, 4.872308, 16.416022], [-0.023442, 4.844731, 19.453523], [2.888202, 7.029919, 13.381525], [2.889764, 7.027461, 16.416022], [2.878752, 7.000933, 19.453806]]}}, "run_times": ["r²SCAN relaxation of a strained layer in the DFT code, 2 runs (20 atoms): 41 to 43 s each on 16 vCPUs (AMD EPYC, Intel Xeon).", "r²SCAN bands and permittivity of a strained layer in the DFT code, 2 runs (20 atoms): 255 to 545 s each on 16 vCPUs (AMD EPYC, Intel Xeon).", "r²SCAN, HSE06, dielectric-dependent hybrid and spin–orbit levels of a strained layer in the DFT code, 2 runs (20 atoms): 74 to 111 s each on 16 vCPUs (AMD EPYC, Intel Xeon).", "r²SCAN relaxation of the superlattice (140 atoms): 471 s on 16 vCPUs (AMD EPYC)."]}